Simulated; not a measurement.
{"formula": "SrNi3Ti4O12", "space_group": "Im-3", "property": "effective masses", "method": {"name": "r²SCAN+U without spin–orbit coupling or phonons, as the bare bands' conductivity masses, averaged over each edge's carriers at 300 K", "program": "The DFT code and BoltzTraP2 26.3.1", "known_error": "We have no test on magnets, whose masses depend strongly on the functional and the U."}, "notes": ["The distance to the next band is the least at one k-point, among the states within 0.1 eV of the edge.", "A density-of-states mass is that of one band with both spins which would hold as many carriers.", "The moments are held in their order, which a real crystal may have lost at 300 K. Another order, even of nearly the same energy, can halve or double a heavy mass.", "These masses can depend strongly on the U, and with the same U two codes differed by a quarter in one of our tests. Real carriers in such a crystal may hop as small polarons, which are left out.", "The remaining notes are on the crystal's structure and ground state.", "In our tests on oxides of divalent Mn or Ni, the gap in r²SCAN with a U was mostly too narrow, by up to 1.8 eV.", "r²SCAN+U can choose the wrong magnetic order, or give one to a crystal that really has none."], "caution": "The crystal's structure or ground state is in some doubt; see the notes after the results.", "values": {"electron_mass_mₑ": 1.1, "electron_density_of_states_mass_mₑ": 1.0, "effective_density_of_conduction_states_at_300_K_per_cm3": 2.5e+19, "conduction_bottom_at": "H", "distance_to_the_next_conduction_band_of_its_spin_eV": 0.0, "distance_to_the_conduction_bottom_of_the_other_spin_eV": 0.01, "hole_mass_mₑ": 1.4, "hole_density_of_states_mass_mₑ": 1.7, "effective_density_of_valence_states_at_300_K_per_cm3": 5.5e+19, "valence_top_at": "H", "distance_to_the_next_valence_band_of_its_spin_eV": 0.0, "distance_to_the_valence_top_of_the_other_spin_eV": 0.8}, "structure": {"cell": {"a": 7.46}, "sites": [["Sr", "2a", 0, 0, 0], ["Ni", "6b", 0, 0.5, 0.5], ["Ti", "8c", 0.25, 0.25, 0.25], ["O", "24g", 0, 0.1855, 0.3038]], "relaxed_in": "r²SCAN+U (U = 2.4 eV on Ni and 1.4 eV on Ti)", "starting_structure": "a calculated one from the Open Quantum Materials Database"}, "ground_state": {"method": "r²SCAN+U", "program": "dft", "energy_above_hull_meV_per_atom": 70, "magnetic_order": "ferromagnetic", "kind_of_order_is_decided_in_this_method": false}, "notes_on_the_results": {"notes": ["Three bands of one spin meet at the valence top, to within 5 meV.", "The remaining notes are on the crystal's structure and ground state.", "The magnetic order is undecided, since the lowest states are too close to rank with confidence.", "The gap depends on the order: in r²SCAN+U and on the same k-points, another state, with opposed spins and no net moment, has a gap that is 0.14 eV wider."]}, "run_times": {"this_property": ["r²SCAN+U single point with band energies, 5 runs (20 atoms, 6×6×6 k-mesh, spin-polarised): from 12 s (bands at 23 k-points) to 41 s (bands at 320 k-points) on 16 vCPUs (AMD EPYC), summing to 2.5 min.", "BoltzTraP2, band interpolation and Boltzmann transport (20 atoms, 12 bands, 334 irreducible k-points): 6 s on 4 vCPUs (AMD EPYC).", "Together these used 41 vCPU-minutes."]}}